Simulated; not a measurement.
{"formula": "Ta2RhC", "space_group": "R-3m", "property": "plasma frequency and Fermi velocity", "method": {"name": "r²SCAN", "program": "The DFT code and BoltzTraP2 26.3.1", "known_error": "In our tests on 28 metals, its plasma frequencies missed the measured ones by 13% in the median and were mostly too high, most of all in the magnets Fe and FeSn, at 1.7 and 2.6 times the measured."}, "notes": ["BoltzTraP2 interpolated the bands from 438 irreducible k-points. The sums over the Fermi surface are at 300 K, without spin–orbit coupling. The plasma frequency is Drude's, unscreened. All electrons are taken to have one mean free path λ, which isn't calculated. Correlations that make electrons heavier are left out."], "values": {"plasma_frequency_eV": 4.46, "rms_fermi_velocity_1e5_m_per_s": 4.91, "resistivity_times_mean_free_path_1e-16_ohm_m2": 13.3, "lowest_plasma_frequency_eV": 2.61, "highest_plasma_frequency_eV": 5.14, "resistivity_times_mean_free_path_along_best_axis_1e-16_ohm_m2": 10.2, "resistivity_times_mean_free_path_along_worst_axis_1e-16_ohm_m2": 32.9}, "structure": {"cell": {"a": 3.067, "c": 20.349}, "sites": [["Ta", "6c", 0, 0, 0.2283], ["Rh", "3a", 0, 0, 0], ["C", "3b", 0, 0, 0.5]], "relaxed_in": "r²SCAN", "starting_structure": "a calculated one from the Alexandria database"}, "ground_state": {"method": "r²SCAN", "program": "dft", "energy_above_hull_meV_per_atom": 114, "magnetic_order": "none"}, "notes_on_the_results": {"notes": ["The plasma frequency is 5.14 eV in the ab plane and 2.61 along c, with a root mean square of 4.46. On their own k-mesh, these sums have 0.44 states per eV and atom at the Fermi level.", "The resistivity times λ is 10.2 × 10⁻¹⁶ Ω m² in the ab plane and 32.9 along c, with a harmonic mean of 13.3."]}, "run_times": {"this_property": ["r²SCAN single point with band energies, 3 runs (4 atoms, 1,024 k-points): from 14 s (bands at 438 k-points) to 16 s (bands at 144 k-points) on 4 vCPUs (Intel Xeon), summing to 45 s.", "BoltzTraP2, band interpolation and Boltzmann transport, 2 runs (4 atoms, 4 bands): 7 s (144 irreducible k-points) and 9 s (438 irreducible k-points) on 4 vCPUs (AMD EPYC).", "Together these used 4.1 vCPU-minutes."]}}